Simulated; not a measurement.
{"formula": "Ag2Cu(SeO3)2", "space_group": "C2/m", "property": "magnetic ground state among collinear orders", "method": {"name": "r²SCAN+rVV10", "program": "dft", "known_error": "On insulators without a U in our tests, it told rightly whether a magnet has a net moment or is an antiferromagnet in 124 of 135, missed measured ordered moments by 0.4 μB on average, and gave an order to 9 of 22 that really have none. Its competing phases and elements may have used one too. Put on one zero, their energies agreed within 0.13 meV per atom in nine of ten, but about one magnetic run in fifty ended in another state."}, "notes": ["The moments are spins alone, and a site's is that within a sphere whose radius is about 0.4 of its atom's shortest bond.", "A label such as O2 counts that element's sites, in the structure's order.", "r²SCAN binds monovalent Cu in oxides too weakly against divalent Cu and the metal, by about 0.1 eV for each Cu atom in our test against measurement. So it makes Cu₂O unstable against CuO and Cu, though the real one is stable.", "Without a U, the gap in r²SCAN+rVV10 of a compound with moments on an open d shell can be several times too narrow."], "caution": "Some of these results are doubtful; see the notes after them.", "values": {"magnetic_order": "antiferromagnetic", "kind_of_order_is_decided_in_this_method": false, "net_moment_μB_per_formula_unit": 0.0, "site_moments_μB": {"Cu": [0.63, -0.63], "O2": [0.07, -0.07]}, "list_of_orders": [{"order": "the ground state's order (spins opposed in none of the Cu–Cu pairs at 5.22 Å, none at 6.14 Å and all at 6.17 Å)", "energy_meV_per_magnetic_atom": -0.4}, {"order": "spins opposed in none of the Cu–Cu pairs at 5.22 Å, all at 6.14 Å and all at 6.17 Å", "energy_meV_per_magnetic_atom": -0.2}, {"order": "parallel spins", "energy_meV_per_magnetic_atom": 0}, {"order": "spins opposed in none of the Cu–Cu pairs at 5.22 Å, all at 6.14 Å and none at 6.17 Å", "energy_meV_per_magnetic_atom": 0.1}, {"order": "spins opposed in all of the Cu–Cu pairs at 5.22 Å, half at 6.14 Å and half at 6.17 Å", "energy_meV_per_magnetic_atom": 4.3}]}, "structure": {"cell": {"a": 11.188, "b": 5.22, "c": 7.699, "beta": 133.9}, "sites": [["Ag", "4i", 0.3908, 0, 0.2327], ["Cu", "2a", 0, 0, 0], ["Se", "4i", 0.251, 0, 0.6817], ["O", "4i", 0.3524, 0, 0.5961], ["O", "8j", 0.1682, 0.2504, 0.1139]], "relaxed_in": "r²SCAN+rVV10", "starting_structure": "a calculated one from the Alexandria database"}, "ground_state": {"method": "r²SCAN+rVV10", "program": "dft", "energy_above_hull_meV_per_atom": 59}, "notes_on_the_results": {"notes": ["By their coarse meshes of k-points, the list's energies can be several meV off.", "The crystal's strongest bonds, judged by their lengths, formed layers before its relaxation, and now form a three-dimensional network.", "The magnetic order is undecided, since the lowest states are too close to rank with confidence. One of them has a net moment of 1.0 μB per formula unit, and the values are for another. Spins are parallel out to 6.14 Å, and opposed in all of the Cu–Cu pairs at 6.17 Å and in all at 7.70 Å.", "This is the lowest state found from 11 collinear starts. The list's distances and energies, per Cu, are from rougher runs with fewer k-points, on the structure relaxed from parallel spins. With the full k-points, and relaxed only where that promised a gain, this state lies 0.4 meV per Cu below parallel spins. Relaxing this order promised next to no gain, so its structure is the one to which the parallel start relaxed. The gap depends on the order: in r²SCAN+rVV10 and on the same k-points, another state, with a net moment of 1.0 μB per formula unit, has a gap that is 0.07 eV narrower. The list leaves out further states, from +1.7 up."]}}